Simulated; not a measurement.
{"film": "amorphous In–Ga–Zn oxide (In:Ga:Zn = 2:1:1)", "defect": "two H in an oxygen vacancy", "series": "Pairs of H in oxygen vacancies in amorphous In–Ga–Zn oxide (In:Ga:Zn = 2:1:1), from site to site", "method": "Plane-wave PAW DFT in our DFT code, at the one k-point (¼, ¼, ¼) and at the film's own fixed lattice. r²SCAN found the structures, with the middle of a smooth cutoff at 330 eV in the searches and then at 540 eV. HSE06, DD-PBE0 and HISS are single points at those structures, at 510 eV. DD-PBE0 has 1/ε∞ = 0.267 of exact exchange, by the film's calculated ε∞, and HISS is a double range-separated hybrid. An even number of electrons was relaxed without spin, and then tested for a lower magnetic state in r²SCAN, but in the hybrids only at saddles with a narrow gap. \"HSE06, relaxed\" is no single point, but has each structure converged again in HSE06. At each charge DFT relaxed starting structures about the site, and for a full shell that stayed there a learned potential proposed more. The lowest form at the site was taken, which needn't be the lowest in the cell. Where hops were searched, it then settled, step by step, into any lower minimum that it reaches with its electrons kept, either over less than 0.2 eV or, if that minimum is no hop away, by a way no higher than its lowest hop. Values are for the settled form unless they say otherwise. At charge 0 only forms with both H on metals were searched, and others may lie lower. At +2, which was searched less widely, the pair is H₂, or one H on metal with a hydroxyl near it. A formation energy has the Fermi level at the conduction edge, counts O from ½O₂ and H from ½H₂ at rest, and has Kumagai and Oba's correction for a charge's images. A level (q/q′) is the Fermi level at which those charges tie. Levels are counted from the same method's conduction edge in the perfect cell, with its atoms at rest, so a negative one is in the gap and a positive one in the band. That edge is at Γ, from a 2×2×2 mesh. Electrons that spread over more than a quarter of the atoms are the band's, and give no value. Atoms' shares and charges, lengths and harmonic wavenumbers are r²SCAN's. A free energy adds the ideal gas and three modes for each atom that comes or goes, and no other change in the film's vibrations or edges. To see whether the glass itself had relaxed, each full shell's form was undone, with any missing O put back in the best of up to 25 holes. A form one hop away wasn't, and may include such a gain. It's the end of one of the lowest few hops, and others may end lower. In, Ga and Zn count as bonded to O within 2.65, 2.35 and 2.5 Å, and to H within 2.45, 2.2 and 2.25. A bond to O is broken or made if it passes that by 0.15 Å on both sides. Coordinates are in Å from the O, the vacant site, the H or the middle of two H.", "film's_making": "The film is modelled by 8 cubic, periodic and stoichiometric cells of 171 atoms, with no surface and no hydrogen of their own. A learned potential cooled each from a melt, at 10 K/ps from 1,900 to 700 K, at no pressure. r²SCAN relaxed the cells to zero pressure, though a cube keeps a shear stress of about 1 GPa, and aged them: it put a vacancy (neutral, and +2) or a proton at each O, or a hydride beside each metal atom, relaxed, undid that and relaxed again, and kept any form that was over 0.04 eV lower with no O–O or metal–metal bond. A wider search can still find lower ones. A sputtered or ALD film isn't made so, and its structure may differ.", "known_errors": "At 34 sites r²SCAN's search was repeated with twice the effort and another seed. Of their 60 forms, 49 kept their energy within 0.05 eV. Seven came out lower, by up to 0.4 eV (about 30% of r²SCAN's gap), and four higher, by up to 0.75. Forms in five compositions were relaxed again in cells eight times as large, in r²SCAN at the lower cutoff and with no new search. Some bare vacancies then gave their electrons to the band, and fell by 0.4 to 1.5 eV (30% of r²SCAN's gap or more), so the small cell can hold forms that a film wouldn't. They were all three neutral ones whose filled level lay within 0.3 eV of the conduction edge, three of 13 from there to 0.7, and seven of nine at +1 within 0.6, but none of 13 deeper forms. With electrons kept at the defect, 39 levels moved by 0.05 eV (root mean square; 4% of that gap), and 81 formation energies by 0.06, but 20 others, in which more than five atoms move over 0.5 Å, by 0.18 (15%). At the same structures, 16 r²SCAN levels differed in VASP by 0.04 eV, and 40 formation energies by 0.07 (root mean squares; 3 and 5% of the gap). From each method's conduction edge, 29 levels lay on average 0.57 eV higher in r²SCAN than in the RPA with G₀W₀'s edge, and 0.40 higher in HSE06 (19 and 14% of G₀W₀'s gap). DD-PBE0's and HISS's differed from the RPA's by 2 and 5% of it (root mean squares), though their gaps are 17% wider.", "lab_check": "We found no measured thermodynamic level or formation energy of this defect in an amorphous film, so those and their trends with composition are unchecked. HSE06's gap of amorphous InGaZnO₄ is 21% under measured ones, and DD-PBE0's and HISS's are 8 to 9% over.", "cell": {"atoms": "In36 Ga18 Zn18 O99", "side_Å": 13.0, "film's_density_g/cm³": 6.1}, "site": "cell 6, site 131 (In3), an O that was chosen at random, apart from its cell's others", "that_O_in_the_perfect_film": {"its_metals_(and_how_many_O_each_has)": "In at 2.02 Å (5 O), In at 2.06 Å (6 O), In at 2.12 Å (6 O)", "Bader_charge_e": -1.26, "electron's_potential_energy_over_the_mean_at_O_eV": 0.19, "atoms_within_3.5_Å_xyz": "O 0.00 0.00 0.00; In -1.65 -1.02 -0.56; In 0.19 2.01 -0.36; In 0.26 -0.32 2.08; O 1.31 1.70 1.52; O -0.16 -2.66 -0.59; O -1.61 -1.60 1.54; In 1.77 -2.45 0.23; O 2.19 -1.12 1.78; O -1.70 2.09 -1.47; O 1.54 1.72 -2.15; O 2.03 -1.75 -1.83; O -1.13 2.82 1.23; Ga 0.29 -2.29 -2.47; O -1.61 -1.67 -2.58"}, "cell's_gap_eV": {"r²SCAN": 1.04, "HSE06": 2.12, "DD-PBE0": 2.97, "HISS": 3.05, "HSE06, relaxed": 2.19}, "calculated_static_permittivity_in_the_correction": 13.8, "charges": [{"charge": "+2", "starting_structures": "31, of which 1 went to another place or bonding", "hydrogen_is": "one H on metal and a hydroxyl", "hydrogen": [{"nearest_O_Å": 2.559, "its_metals": "In at 1.81 Å (4 O), In at 1.94 Å (5 O)", "other_H_Å": 2.444, "Bader_charge_e": -0.44}, {"nearest_O_Å": 0.987, "next_O_Å": 1.84, "between_those_O_Å": 2.81, "nearest_O's_metals": "In at 2.27 Å (6 O), In at 2.27 Å (5 O), In at 2.40 Å (5 O)", "other_H_Å": 2.444, "Bader_charge_e": 0.59}], "from_the_chosen_site_Å": 1.69, "film's_change": {"furthest_move": "In by 1.00 Å", "move_over_0.5_Å": "2 In and 2 O", "bonds_broken": "3 In–O", "bonds_made": "2 In–O"}, "atoms_within_3.5_Å_xyz": "H -0.47 -0.52 1.00; H 0.47 0.52 -1.00; O 1.17 0.87 -0.40; In -0.32 1.40 1.24; O -0.87 0.16 -2.21; O -2.12 1.39 0.07; In -1.95 -1.55 0.96; In 2.85 -0.62 -0.70; O 1.77 -2.50 -0.31; Ga -0.01 -2.99 -0.89; Ga -2.13 1.43 -1.80; O 0.76 0.83 2.99; O -1.93 -2.41 -0.98; O -0.39 -3.16 1.07; O 0.44 3.32 0.87", "H's_wavenumbers_cm⁻¹": [3291, 1662, 1152, 915, 896, 626], "formation_energy_eV": {"r²SCAN": 1.74, "HSE06": 1.8, "DD-PBE0": 2.52, "HISS": 2.59, "HSE06, relaxed": 1.87}, "of_which_the_images'_correction_in_r²SCAN_eV": 0.39, "to_add_for_a_free_energy_eV": {"for its O, against 0.2 bar of O₂": {"100 °C": -0.4}, "for its H, against 0.05 bar of H₂": {"100 °C": 0.76}, "note": "Those two gases can't be in equilibrium together. In H₂, water sets a far lower potential for O, which wasn't calculated."}}, {"charge": "+1", "starting_structures": "2, of which 1 trapped their charge elsewhere in the film and 1 gave electrons to the conduction band", "no_form": "r²SCAN found none here, and the hybrids weren't tried."}, {"charge": "0", "starting_structures": "39", "hydrogen_is": "two H on metals", "hydrogen": [{"nearest_O_Å": 2.434, "its_metals": "In at 1.73 Å (4 O)", "other_H_Å": 2.559, "Bader_charge_e": -0.37}, {"nearest_O_Å": 2.66, "its_metals": "In at 1.80 Å (4 O), In at 1.93 Å (5 O)", "other_H_Å": 2.559, "Bader_charge_e": -0.44}], "from_the_chosen_site_Å": 0.87, "film's_change": {"furthest_move": "O by 0.62 Å", "move_over_0.5_Å": "1 O", "bonds_broken": "1 In–O"}, "H's_wavenumbers_cm⁻¹": [1699, 1644, 879, 755, 737, 453], "formation_energy_eV": {"r²SCAN": 3.69, "HSE06": 3.44, "DD-PBE0": 3.43, "HISS": 3.54, "HSE06, relaxed": 3.45}, "a_lower_form_one_hop_away": {"hop": "from two H on metals to H₂", "barrier_in_r²SCAN_eV": 1.05, "formation_energy_eV": {"r²SCAN": 3.35, "HSE06": 3.18, "DD-PBE0": 3.2, "HISS": 3.48, "HSE06, relaxed": 3.17}}, "to_add_for_a_free_energy_eV": {"for its O, against 0.2 bar of O₂": {"100 °C": -0.4}, "for its H, against 0.05 bar of H₂": {"100 °C": 0.61, "250 °C": 0.85}, "note": "Those two gases can't be in equilibrium together. In H₂, water sets a far lower potential for O, which wasn't calculated."}}], "level_(+2/0)_from_the_conduction_edge_eV": {"r²SCAN": 0.97, "HSE06": 0.82, "DD-PBE0": 0.46, "HISS": 0.47, "HSE06, relaxed": 0.79}, "that_level_with_the_lower_forms_one_hop_away_eV": {"r²SCAN": 0.8, "HSE06": 0.69, "DD-PBE0": 0.34, "HISS": 0.45, "HSE06, relaxed": 0.65}, "stable_charge_at_the_conduction_edge,_before_any_hop": {"r²SCAN": "+2", "HSE06": "+2", "DD-PBE0": "+2", "HISS": "+2", "HSE06, relaxed": "+2"}, "those_methods_agree_on_it": true, "formation_energy_of_this_site's_vacancy_with_no_H,_before_any_settling_elsewhere,_by_charge_eV": {"+2": {"r²SCAN": 2.89, "HSE06": 3.01, "DD-PBE0": 3.77, "HISS": 4.01, "HSE06, relaxed": 3.08}, "0": {"r²SCAN": 2.71, "HSE06": 2.5, "DD-PBE0": 2.55, "HISS": 2.95, "HSE06, relaxed": 2.5}}, "energy_of_filling_it_from_H₂,_for_each_H,_with_electrons_at_the_conduction_edge_eV": {"from charge 0 to 0": {"r²SCAN": 0.49, "HSE06": 0.47, "DD-PBE0": 0.44, "HISS": 0.3, "HSE06, relaxed": 0.47}, "from charge +2 to 0": {"r²SCAN": 0.4, "HSE06": 0.22, "DD-PBE0": -0.17, "HISS": -0.23, "HSE06, relaxed": 0.18}}, "note_on_the_runs": "A run of rough relaxations has up to four, with the time of all and the steps of the longest.", "run_times": ["rough r²SCAN relaxations of a search, in our DFT code, 29 runs (171 to 172 atoms): 40 to 682 s each on 8 vCPUs (AMD EPYC).", "relaxations with a learned potential, and not DFT, 2 runs (172 atoms): 6 to 9 s each on one shared H100.", "r²SCAN relaxation and single point, in our DFT code, 4 runs (171 to 172 atoms): 240 to 341 s each on 8 vCPUs (AMD EPYC).", "single points in HSE06, DD-PBE0, HISS, with the search for lower states, in our DFT code, 3 runs (171 to 172 atoms): 41 to 44 s each on one H200.", "HSE06 relaxation and single point, in our DFT code, 3 runs (171 to 172 atoms): 22 to 26 s each on one H200.", "r²SCAN force constants by finite differences, in our DFT code, 3 runs (171 to 172 atoms): 218 to 919 s each on 8 vCPUs (AMD EPYC).", "the molecule O₂ in each method, in our DFT code (2 atoms): 291 s on 8 vCPUs (AMD EPYC).", "the molecule H₂ in each method, in our DFT code (2 atoms): 179 s on 8 vCPUs (AMD EPYC).", "single points in r²SCAN, HSE06, DD-PBE0, HISS, with the search for lower states, in our DFT code (171 atoms): 135 s on one H200.", "single points in HSE06, with the search for lower states, in our DFT code (171 atoms): 36 s on one H200."]}